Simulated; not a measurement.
{"formula": "Ag2MgSnS4", "space_group": "P-42m", "property": "lattice thermal conductivity", "of": {"temperature_K": 600}, "method": {"name": "the phonons' Boltzmann equation with three-phonon, four-phonon and isotope scattering, and wave-like tunnelling between branches, on forces from r²SCAN", "program": "The DFT code, phono3py 4.13 and FourPhonon 1.3, with our own scripts for the force constants", "known_error": "In our tests near 300 K, some in PBEsol, crystals that were too anharmonic for this method or had imaginary modes came out at 0.3 to 4 times the measured value."}, "notes": ["The crystal is taken as perfectly ordered, and any mixing of its elements on one kind of site, as in a solid solution, would usually lower the conductivity, and greatly if their masses differ widely.", "Wavevectors q are in the reciprocal axes of the conventional cell.", "The values leave out spin–orbit coupling.", "The remaining notes are on the crystal's structure and ground state.", "r²SCAN puts Cu's and Ag's filled d levels too high, so such a compound's gap is typically 0.6 to 1.1 eV too narrow, and can close."], "caution": "Some of these results are doubtful; see the notes after them.", "structure": {"cell": {"a": 5.65, "c": 5.98}, "sites": [["Ag", "2e", 0.5, 0, 0], ["Mg", "1b", 0.5, 0.5, 0.5], ["Sn", "1c", 0, 0, 0.5], ["S", "4n", 0.2471, 0.2471, 0.2653]], "relaxed_in": "r²SCAN", "starting_structure": "a calculated one, made by putting other elements into a structure from the Materials Project or the Crystallography Open Database and relaxing it with the learned potential PET-OMat"}, "values": {"conductivity_W_per_m_K": null}, "ground_state": {"method": "r²SCAN", "program": "dft", "energy_above_hull_meV_per_atom": 22, "magnetic_order": "none"}, "notes_on_the_results": {"notes": ["The conductivity isn't settled, since in displacements as large as thermal motion's at 600 K the cubic forces are 33.0% of the harmonic ones, and we trust force constants of the lattice at rest only up to 30%. The fitted force constants give no imaginary phonon.", "Its phonons' widths are on average 14.2% of their frequencies, where we trust this perturbation theory only up to 8%. Without four-phonon scattering, whose calculated rates are unsure once they are so high, the mean width would be 8.3%. The solution itself came to 0.59 W/(m K), as a mean over directions. That and the figures below may be far off, and count as no values. In our tests, crystals that were too anharmonic mostly came out at 0.4 to 0.9 times their measured conductivities, but CuI at 4 times. The force constants were fitted to the forces in 140 randomly displaced supercells, with Born charges found by perturbation theory with r²SCAN.", "By direction, the solution came to 0.66 W/(m K) in the plane of a and b, and 0.43 along c.", "The heat capacity is 1.70 MJ/(m³ K). In displacements as large as classical thermal motion's, the cubic forces are 33% of the harmonic ones. The strongest bonds set that figure, which says little of a loosely held atom. Over all the modes, most of which carry little heat, the phonons' widths are on average 14.2% of their frequencies, and would be 8.3% without four-phonon scattering. Four-phonon collisions make 44% of the scattering of those that carry the heat.", "Half of the heat is carried by phonons below 51 cm⁻¹, and nine tenths below 106, in a spectrum that reaches 370 and whose widest gap runs from 112 to 135. Half is carried by free paths of over 2.6 nm, in modes that hold 2.0% of the heat capacity. Half is carried by phonons that are faster than 1.9 km/s, and half by those that live longer than 1.2 ps. These medians follow whichever modes still carry the heat, so more scattering can raise them.", "By frequency, in steps of 25 cm⁻¹ from zero, the shares of the heat are 34, 16, 21, 19, 1, 0, 1, 0, 2 and 2%, with 5% above 250. By branch, counted from the lowest at each wavevector, the first 6 carry 20, 15, 10, 4, 1 and 1%, and the other 18 together 48%.", "These are the 8 modes with the largest shares of the heat on this mesh of 1,331 wavevectors, each with its number of equivalent wavevectors, its frequency, speed and lifetime, and their joint share: branch 1 at q = (1/11, 0, 0), ×4, 11 cm⁻¹, 1.9 km/s, 34 ps, 4.0%; branch 1 at q = (1/11, 0, 1/11), ×8, 11 cm⁻¹, 1.4 km/s, 35 ps, 3.8%; branch 2 at q = (1/11, 0, 0), ×4, 12 cm⁻¹, 2.2 km/s, 24 ps, 3.7%; branch 1 at q = (1/11, 1/11, 1/11), ×8, 13 cm⁻¹, 1.5 km/s, 21 ps, 2.3%; branch 2 at q = (1/11, 1/11, 0), ×4, 19 cm⁻¹, 2.4 km/s, 13 ps, 2.0%; branch 1 at q = (1/11, 1/11, 0), ×4, 9 cm⁻¹, 1.2 km/s, 44 ps, 1.9%; branch 2 at q = (1/11, 0, 1/11), ×8, 18 cm⁻¹, 2.0 km/s, 8.2 ps, 1.7%; branch 2 at q = (0, 0, 1/11), ×2, 10 cm⁻¹, 1.9 km/s, 28 ps, 1.6%. The modes nearest Γ also stand for the longer waves that the mesh misses, so their shares, and those of the lowest frequencies, depend on the mesh. The four-phonon rates are sampled at random, so the lifetime and share of a mode that is scattered mostly that way can be far off.", "It would be 71% higher without four-phonon scattering, the same with one isotope of each element, and the same by relaxation times. Tunnelling between modes gives 37% of it, or 0.22 W/(m K), which is left out of the shares of the heat above. Our own correction for the longest sound waves, which phono3py's mesh samples poorly, gives 6% of the conductivity. In grains of 100 nm, whose walls scatter every phonon, it is 0.55 W/(m K), or 93% as much. Of the heat in those grains, tunnelling aside, half is carried below 61 cm⁻¹ and nine tenths below 170, and the lowest three branches carry 40%. With the bulk crystal's tunnelling, the conductivity within such a grain is 0.62 W/(m K) along a, 0.62 along b and 0.40 along c. Tunnelling isn't calculated again for the mean values without four-phonon scattering, with one isotope of each element and in grains, but is held at 0.22 W/(m K).", "By the fitted force constants, the lowest optical mode at Γ is 30 cm⁻¹, moving the atoms mostly along c, with 86% of its kinetic energy on Ag and 14% on S; and the lowest mode of the waves that double the cell, at A, is 24 cm⁻¹, moving the atoms mostly perpendicular to c, with 88% of its kinetic energy on Ag and 12% on S. Under 40 cm⁻¹ the fit can be off by tens of cm⁻¹, and can hide a weak instability.", "At 600 K its phonons are strongly damped. Heat then also shifts their frequencies, which is left out, and can change the value by a third or more.", "A separate calculation of its harmonic spectrum, by frozen waves, found no imaginary mode at its own wavevectors.", "The remaining notes are on the crystal's structure and ground state.", "Another structure of this formula, one from Alexandria in space group I-4, lies 17 meV per atom below the crystal."]}, "run_times": {"this_property": ["Drawing of randomly displaced supercells: 2 s on 4 vCPUs (AMD EPYC).", "r²SCAN single point, 44 runs: from 8 s (40 atoms, 2×2×2 k-mesh) to 20 s (40 atoms, 16 k-points) on 16 vCPUs (AMD EPYC), summing to 8.7 min.", "r²SCAN single point, 100 runs: from 13 s (24 atoms, 2×2×2 k-mesh) to 28 s (32 atoms, 9 k-points) on 4 vCPUs (AMD EPYC), summing to 34 min.", "r²SCAN DFPT permittivity and Born charges with their ground state (8 atoms, 128 k-points, further k-points of its own for the field's response): 18 s on 16 vCPUs (AMD EPYC).", "phono3py and FourPhonon, phonon Boltzmann transport with three-phonon scattering and randomly sampled four-phonon processes, after a fit of force constants to given forces (8 atoms, 1,331 three-phonon q-points): 3.3 min on 16 vCPUs (AMD EPYC).", "Together these used 5.5 vCPU-hours."]}}